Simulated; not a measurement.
{"formula": "MnC2O4·3H2O", "space_group": "Pcca", "property": "magnetic ground state among collinear orders", "method": {"name": "r²SCAN+U+rVV10 (U = 1.7 eV on Mn)", "program": "dft", "known_error": "On oxides and halides with a U in our tests, it told rightly whether a magnet has a net moment or is an antiferromagnet in 158 of 184, missed measured ordered moments by 0.3 μB on average, and gave an order to 10 of 11 that really have none. Its competing phases and elements may have used any of our builds. Put on one zero, their energies agreed within 0.13 meV per atom in nine of ten, but about one magnetic run in fifty ended in another state."}, "notes": ["The moments are spins alone, and a site's is that within a sphere whose radius is about 0.4 of its atom's shortest bond.", "In our tests on oxides of divalent Mn or Ni, the gap in r²SCAN with a U was mostly too narrow, by up to 1.8 eV."], "caution": "Some of these results are doubtful; see the notes after them.", "structure": {"cell": {"a": 9.604, "b": 6.476, "c": 10.286}, "sites": [["Mn", "4d", 0.25, 0, 0.1509], ["H", "8f", 0.0282, 0.416, 0.1806], ["H", "8f", 0.1206, 0.318, 0.7893], ["H", "8f", 0.2439, 0.2279, 0.8779], ["C", "8f", 0.0181, 0.1082, 0.4732], ["O", "4c", 0, 0.512, 0.25], ["O", "8f", 0.0688, 0.1876, 0.1031], ["O", "8f", 0.1305, 0.1881, 0.5095], ["O", "8f", 0.1805, 0.1962, 0.8066]], "relaxed_in": "r²SCAN+U+rVV10 (U = 1.7 eV on Mn)", "starting_structure": "a measured one from the Crystallography Open Database"}, "values": {"magnetic_order": "antiferromagnetic", "kind_of_order_is_decided_in_this_method": true, "net_moment_μB_per_formula_unit": 0.0, "site_moments_μB": {"Mn": [4.26, -4.26]}, "list_of_orders": [{"order": "spins opposed in none of the Mn–Mn pairs at 5.14 Å, all at 5.22 Å and all at 6.48 Å", "energy_meV_per_magnetic_atom": -5.0}, {"order": "the ground state's order (spins opposed in none of the Mn–Mn pairs at 5.14 Å, all at 5.22 Å and none at 6.48 Å)", "energy_meV_per_magnetic_atom": -5.0}, {"order": "spins opposed in all of the Mn–Mn pairs at 5.14 Å, none at 5.22 Å and none at 6.48 Å", "energy_meV_per_magnetic_atom": -4.9}, {"order": "spins opposed in all of the Mn–Mn pairs at 5.14 Å, none at 5.22 Å and all at 6.48 Å", "energy_meV_per_magnetic_atom": -4.9}, {"order": "parallel spins", "energy_meV_per_magnetic_atom": 0}]}, "ground_state": {"method": "r²SCAN+U+rVV10", "program": "dft", "energy_above_hull_meV_per_atom": 43}, "notes_on_the_results": {"notes": ["By their coarse meshes of k-points, the list's energies can be several meV off.", "Its volume ends 6% smaller than in the measured structure from which it began. The calculation leaves out thermal and zero-point expansion.", "Spins are parallel out to 5.14 Å, and opposed in all of the Mn–Mn pairs at 5.22 Å and in all at 5.72 Å. The spins form alternating (100) layers, 4.8 Å apart.", "This is the lowest state found from 14 collinear starts. The list's distances and energies, per Mn, are from rougher runs with fewer k-points, on the structure relaxed from parallel spins. With the full k-points, and relaxed only where that promised a gain, this state lies 5.0 meV per Mn below parallel spins. Relaxing this order promised next to no gain, so its structure is the one to which the parallel start relaxed. The list leaves out further states, from −2.5 up."]}}